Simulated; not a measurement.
{"formula": "Cu2ZnSnSe3S", "space_group": "P1", "property": "band gap", "method": {"name": "HSE06, without phonons or spin–orbit coupling, but for the values that name the coupling", "program": "dft", "known_error": "In our tests on 80 compounds of Cu or Ag, HSE06 missed the measured gap by 0.35 eV on average, and was usually too narrow."}, "notes": ["The change that spin–orbit coupling makes to the gap is from HSE06 made self-consistent with it.", "The remaining notes are on the crystal's structure and ground state.", "The ground state's two gaps alone don't show whether spin–orbit coupling has inverted the bands."], "values": {"band_gap_eV": 0.91, "gap_type": "direct", "valence_top_at": "Γ", "conduction_bottom_at": "Γ", "least_direct_gap_eV": 0.91, "band_gap_with_spin_orbit_eV": 0.86, "least_direct_gap_with_spin_orbit_eV": 0.86}, "measured": ["Measured on Cu2ZnSn(S0.25Se0.75)4 (alloy, kesterite, I-4): optical gap 1.1 eV (film, solar cell absorber, S/(S+Se) ratio by EDS, external quantum efficiency)."], "structure": {"cell": {"a": 5.624, "b": 5.628, "c": 6.874, "alpha": 114.06, "beta": 113.92, "gamma": 90.15}, "sites": [["Cu", "1a", 0, 0, 0], ["Cu", "1a", 0.2948, 0.7635, 0.5278], ["Zn", "1a", 0.5274, 0.4821, 0.0081], ["Sn", "1a", 0.7695, 0.2396, 0.5152], ["Se", "1a", 0.1619, 0.6408, 0.775], ["Se", "1a", 0.3737, 0.3729, 0.254], ["Se", "1a", 0.9129, 0.8533, 0.2542], ["S", "1a", 0.6445, 0.1124, 0.771]], "relaxed_in": "r²SCAN", "starting_structure": "a calculated one from the Materials Project"}, "ground_state": {"method": "r²SCAN", "program": "dft", "energy_above_hull_meV_per_atom": 16, "band_gap_eV": 0.19, "band_gap_with_spin_orbit_eV": 0.17, "magnetic_order": "none"}, "run_times": {"this_property": ["HSE06 single point with band energies, 5 runs (8 atoms): from 43 s (45 k-points, bands at 2 k-points) to 2.4 min (100 k-points, bands at 7 k-points) on 16 vCPUs (AMD EPYC), summing to 7.9 min.", "HSE06 single point, 4 runs (8 atoms): from 31 s (45 k-points) to 3.1 min (100 k-points) on 16 vCPUs, summing to 7.3 min.", "HSE06+SOC single point (8 atoms, 4×4×4 k-mesh): 16 min on 16 vCPUs (Intel Xeon).", "HSE06+SOC single point with band energies (8 atoms, 4×4×4 k-mesh, bands at 7 k-points): 14 min on 16 vCPUs (AMD EPYC).", "Together these used 12 vCPU-hours."]}}